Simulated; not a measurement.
{"formula": "YNi5P2", "space_group": "Immm", "property": "relaxed structure and formation energy", "method": {"name": "r²SCAN", "program": "dft", "known_error": "On magnetic metals in our tests, it missed measured formation enthalpies by 0.08 eV per atom and volumes by 2% on average. Its competing phases and elements may have used one too. Put on one zero, their energies agreed within 0.13 meV per atom in nine of ten, but about one magnetic run in fifty ended in another state."}, "notes": ["A learned potential took the relaxation's first steps, and DFT finished it. No distortion of lower symmetry was looked for, except any that an order of spins or orbitals brings, so the crystal may be unstable against one.", "The hull is built from a list of measured and predicted phases of these elements, in the same method. Most of those were relaxed by a learned potential and then loosely by DFT, which in a few left the potential's cell as it was.", "In our tests the cohesive energies of 22 transition metals missed by 0.4 eV per atom on average, and a compound carries its elements' errors in proportion.", "The states at the Fermi level are averaged over about 0.1 eV.", "A label such as Ni1 counts that element's sites, in the structure's order.", "The formation energy is relative to hcp Y (ferromagnetic in r²SCAN, unlike the real metal; the moments lower that metal by about 40 meV per Y atom), ferromagnetic fcc Ni and black P (measured enthalpies usually start from red P or else from white P, which lies higher).", "Our list of phases has no other structure of this formula, so none was compared."], "caution": "Some of these results are doubtful; see the notes after them.", "structure": {"cell": {"a": 3.649, "b": 6.403, "c": 8.728}, "sites": [["Y", "2a", 0, 0, 0], ["Ni", "2d", 0.5, 0, 0.5], ["Ni", "8l", 0, 0.1891, 0.3467], ["P", "4j", 0.5, 0, 0.2536]], "relaxed_in": "r²SCAN", "before_relaxation": {"source": "a calculated one from the Alexandria database", "space_group": "Immm", "cell": {"a": 3.683, "b": 6.467, "c": 8.775}, "sites": [["Y", "2a", 0, 0, 0], ["Ni", "2d", 0.5, 0, 0.5], ["Ni", "8l", 0, 0.1894, 0.3466], ["P", "4j", 0.5, 0, 0.2531]]}}, "values": {"formation_energy_eV_per_atom": -0.751, "energy_above_hull_meV_per_atom": 9, "cohesive_energy_eV_per_atom": 5.02, "band_gap_eV": 0.0, "states_at_fermi_level_per_eV_per_atom": 0.72, "unenhanced_sommerfeld_coefficient_mJ_per_K2_per_mol_of_atoms": 1.7, "density_g_per_cm3": 7.24, "volume_Å3_per_atom": 12.74, "magnetic_order": "ferromagnetic", "kind_of_order_is_decided_in_this_method": false, "net_moment_μB_per_formula_unit": 0.8, "dimensions_of_bonding": 3, "is_polar": false, "nearest_neighbours_Å": {"Ni–P": 2.15, "Y–P": 2.87}, "neighbours": {"Y": "4 P at 2.87 Å, 14 Ni (8 at 3.01, 2 at 3.20 and 4 at 3.26 Å) and 2 Y at 3.65 Å [4 more P at 3.86 Å]", "Ni1": "2 P at 2.15 Å (180° apart), 8 Ni at 2.57 Å and 2 Y at 3.20 Å", "Ni2": "3 P (1 at 2.17 and 2 at 2.34 Å), 6 Ni at 2.42 to 2.68 Å and 3 Y (2 at 3.01 and 1 at 3.26 Å)", "P": "7 Ni (1 at 2.15, 2 at 2.17 and 4 at 2.34 Å) and 2 Y at 2.87 Å"}, "lowest_mixture_of_other_formulas": [{"formula": "Y2Ni7P4", "space_group": "Pmn2_1", "share_of_atoms": 0.812, "formation_energy_eV_per_atom": -0.935, "structure_is_by_analogy": true}, {"formula": "Ni", "share_of_atoms": 0.188}], "energy_above_that_mixture_meV_per_atom": 9}, "notes_on_the_results": {"notes": ["Through its 4 P, Y shares edges with 2 Y and 4 Ni, and corners with 20 Ni. Through its 2 P, Ni1 shares corners with 4 Y and 12 Ni (Ni–P–Ni 70 to 114°). Through its 3 P, Ni2 shares edges with 1 Y and 3 Ni, and corners with 4 Y and 12 Ni (Ni–P–Ni 70 to 139°).", "The relaxed crystal is itself among the listed phases, one from Alexandria.", "The magnetic order is undecided, since the lowest states are too close to rank with confidence. DFT often gives a metal weak moments that the real one lacks, so this one's may not be real."]}, "run_times": {"relaxation_and_ground_state": ["The learned potential PET-OMat, first guess at the structure, which DFT may not use (8 atoms): 13 s on 4 vCPUs (AMD EPYC).", "r²SCAN single point, 8 runs (8 atoms): from 8 s (320 k-points, light settings) to 20 s (360 k-points, spin-polarised, light settings) on 4 vCPUs (AMD EPYC), summing to 2.0 min.", "r²SCAN single point, 6 runs (spin-polarised): from 14 s (16 atoms, 160 k-points, light settings) to 24 s (16 atoms, 180 k-points, light settings) on 16 vCPUs (AMD EPYC), summing to 1.8 min.", "r²SCAN relaxation, 3 runs (8 atoms): from 11 s (864 k-points, 4 steps) to 22 s (864 k-points, spin-polarised, 4 steps) on 16 vCPUs (AMD EPYC), summing to 50 s.", "r²SCAN single point with band energies (8 atoms, 864 k-points, bands at 353 k-points, spin-polarised): 35 s on 16 vCPUs (AMD EPYC).", "Together these used 61 vCPU-minutes."]}}